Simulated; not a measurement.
{"subject": "A step of wet etching: the Ge–H bond of GeH₂(SiH₃)–H, attacked in water by ClO⁻, as an oxidant, with 3 further water molecules", "context": "The cluster is a free molecule that stands for one site of SiGe, with no lattice to hold it. The etchant is met in alkaline hypochlorite. Clusters and etchants are crossed systematically, so this needn't be a workable etch, and one step's rate isn't a film's etch rate.", "cluster_smiles": "[SiH3][GeH2:1][H:2]", "etchant_smiles": "[O-:3][Cl:4]", "numbered_atoms": "1 is the centre, 2 leaves it, and 3 or an atom like it attacks, and parts from 4. Protons on N, O, S and halogens are free to move, so the names are of the starting forms.", "total_charge": -1, "method": {"search": "A learned potential (OrbMol-v2), with a correction for the solvent that we fitted to DFT, searched at random for the complexes, intermediates and saddles, with protons passing directly or by way of the other molecules. It kept only paths on which the named etchant breaks the named bond, though a water may bind the centre too, and which leave the cluster's other bonds whole. So an attack by another of the molecules, on another bond or on a capping group may be faster. Most of that search ran on a quicker network that we taught to copy the potential, which then refined the lowest. A further search sought only a 1,2-shift, in which the oxidant's O binds one end of the bond, and the other end moves on to it as the oxidant splits. All structures are closed shells, so no path by way of radicals, or of the solid's own electrons and holes, was searched.", "structures_and_vibrations": "B3LYP-D4 in PySCF, in a C-PCM continuum of water with SMD's radii (but at least 2 Å for metals), then converged the lowest candidates, followed each saddle downhill to both its ends by relaxations in short steps, and gave the vibrations, by differences of its forces. Its basis is def2-SVP on H to F, and def2-TZVP on heavier atoms without the main groups' f functions, with diffuse functions on N, chalcogens and halogens. Every structure, vibration and energy here is from DFT or beyond. ", "energies": "Final energies are single points by PySCF, in the def2-TZVPD basis with density fitting, in SMD's continuum of water at 25 °C, with SMD18's radii for Br and I and at least 2 Å for each metal. Elements past Kr have def2's scalar-relativistic core potentials, and there is no other relativity, no spin–orbit coupling and no counterpoise correction. The second continuum is C-PCM, with 1.2 times the van der Waals radii (1.32 Å for H, and at least 2.4 Å for metals) and no surface tensions. The values in a vacuum are on the same structures. There most ions with two or more negative charges don't bind their last electrons, which only the basis holds in. CCSD(T) is a composite estimate of its basis limit in a vacuum, with ωB97M-V's solvation energy added: Hartree–Fock in quadruple zeta, MP2's correlation extrapolated from triple and quadruple zeta (both by PySCF), and Psi4's DLPNO-CCSD(T) less its local MP2 in triple zeta, with its normal cut-offs, but for a tight one on pairs and looser ones on triples. The bases are jun-cc-pV(n+d)Z for H, B to F and Al to Cl, cc-pwCVnZ for the d block, and aug-cc-pwCVnZ less its highest diffuse shell for the heavier p block, with core potentials from Cu on. The d block's outer cores and the heavier p block's d shells are correlated, and other cores are frozen. On 14 small reactions of ours, the local approximation was 0.014 eV (0.6% of their mean size) from canonical CCSD(T) on average, and at most 0.04 eV (3%), and bound every complex a little too weakly.", "charges_and_bond_orders": "Charges, Wiberg's bond orders (both in intrinsic atomic orbitals) and frontier levels are ωB97M-V's in SMD. Atoms are numbered by their lines in that point's own structure, and angles are in degrees.", "free_energies": "A free energy adds to each method's energy the zero-point and thermal terms of a rigid rotor and harmonic oscillator, with Grimme's free-rotor entropy for soft modes, at 1 mol/L. Each state is the lowest arrangement that was found for it, with no symmetry number or entropy of conformers, so values are for one bond. Changes of conformer and of hydrogen bonds, the moves of protons away from an intermediate's centre or within the reactants' and products' complexes, and a metal's uptake of water are all taken to be fast.", "barriers_and_rates": "The barrier is the largest rise in free energy along the path, from the separate reactants, their complex, or any intermediate that is reached before that rise's top. B3LYP-D4, with estimated thermal terms, judges which minima off the path are so reached. But where such a minimum seemed deep enough to raise the barrier, and its way in lay within about 30 kJ/mol of that top, ωB97M-V at 25 °C settles it for all methods. Every method's barrier is along the path that is lowest by ωB97M-V, which needn't be its own lowest. Rates are Eyring's, with no tunnelling or recrossing. The continuum is that of pure water at 25 °C at every temperature, which is a rough stand-in for a hot or concentrated bath, and its own entropy is counted in the energy. Bringing molecules together costs a gas's entropy here, so a barrier from the separate reactants probably grows too fast with temperature, by roughly 15 kJ/mol in 100 K, and these rates give no reliable activation energy."}, "known_errors": "These calculations missed their check against measurements, in every method. On 31 measured rates of molecules in water, ωB97M-V's barriers are 13 kJ/mol (17%) off on average, which is over a hundredfold in rate. It orders 49 of 53 clearly different pairs of molecules' rates rightly, but its differences are about as far off as the measured ones are large. Against 19 etch rates of Si, Ge and their compounds, each taken as one site's barrier, it's 27 kJ/mol (30%) off, and orders only 16 of 21 clear pairs rightly, so it doesn't predict selectivities. Its 22 activation energies are 30 kJ/mol (51%) too low on average. No molecule tested an oxidation, fluoride's attack on Si, or any bond of Si or Ge but Si–O, and nothing tested HfO₂, ZrO₂, a low-k film or any III–V compound but AlN. For bonds of Ge, ωB97M-V rightly makes SiGe slower than Si in TMAH, but with a barrier 40 kJ/mol (46%) too high. That of Ge in H₂O₂ is 57 (83%) too high, which wrongly makes it slower than Si there, though it really etches far faster. The products' complex is the lowest oxidised form that was found, which may lie further steps beyond the last saddle. The search sought only the transfer of the oxidant's O, and not of its Cl, which may be much faster. In our own tests, three new searches in place of the one, with an earlier and less thorough way of following them up, moved 102 barriers by 4 kJ/mol (6%) on average, 13 of them by over 10, and by at most 26. Converging and vibrating the structures again in a triple-zeta basis on every atom moved 21 smaller cases' barriers by 1.2 kJ/mol (1.4%) on average, and by at most 4. The forces leave out the grid's response. Adding it, on a finer grid, moved 34 structures' free energies by 0.3 kJ/mol on average (0.4% of a typical barrier), and by at most 3.", "separate_reactants": {"about": "The zero of every level is the cluster alone at 1 mol/L, and the etchant together with its waters at 1 mol/L, each in the continuum.", "cluster": {"centre": "Ge2", "centre's_charge": 0.23, "centre's_neighbours": [{"atoms": "Ge2–H6", "group": "H, which leaves", "length_ang": 1.542, "bond_order": 0.97, "charge": -0.09}, {"atoms": "Ge2–Si1", "group": "SiH₃", "length_ang": 2.39, "bond_order": 1.01, "charge": 0.43, "angle_from_the_leaving_atom": 111}, {"atoms": "Ge2–H7", "group": "H", "length_ang": 1.542, "bond_order": 0.97, "charge": -0.09, "angle_from_the_leaving_atom": 108}, {"atoms": "Ge2–H8", "group": "H", "length_ang": 1.542, "bond_order": 0.97, "charge": -0.09, "angle_from_the_leaving_atom": 108}], "highest_filled_eV": -10.049, "lowest_empty_eV": 1.314}, "etchant_with_its_waters": {"molecules": "OCl⁻ + 3 H₂O", "highest_filled_eV": -9.177, "imaginary_modes_counted_as_real_per_cm": ["35i"]}}, "mechanism": "oxidation in one step", "lowest_path_found": [{"point": "the reactants' complex", "molecules": "GeSiH₆ + OCl⁻ + 3 H₂O", "free_energy_at_25_C_kJ_per_mol": {"ωB97M-V": 31.2, "PBE0-D3(BJ)": 30.6, "r²SCAN-D4": 30.8, "LC-ωPBE-D3(BJ)": 31.4, "CCSD(T)": 32.3, "ωB97M-V in C-PCM": 40.3}, "energy_without_thermal_terms_by_ωB97M-V_kJ_per_mol": -19.4, "centre": "Ge2", "centre's_charge": 0.22, "centre's_neighbours": [{"atoms": "Ge2–H3", "group": "H, which leaves", "length_ang": 1.543, "bond_order": 0.96, "charge": -0.09}, {"atoms": "Ge2–Si1", "group": "SiH₃", "length_ang": 2.388, "bond_order": 1.01, "charge": 0.42, "angle_from_the_leaving_atom": 112}, {"atoms": "Ge2–H12", "group": "H", "length_ang": 1.543, "bond_order": 0.97, "charge": -0.08, "angle_from_the_leaving_atom": 108}, {"atoms": "Ge2–H13", "group": "H", "length_ang": 1.543, "bond_order": 0.97, "charge": -0.08, "angle_from_the_leaving_atom": 108}], "imaginary_modes_counted_as_real_per_cm": ["17i"]}, {"point": "saddle 1", "what": "Between the two ends of its descents, Ge2–O4 forms, H3–O4 forms, Ge2–H3 breaks and O4–Cl5 breaks.", "unstable_mode_per_cm": "628i", "that_mode_mostly_changes": ["H3–O4", "Ge2–H3"], "free_energy_at_25_C_kJ_per_mol": {"ωB97M-V": 133.1, "PBE0-D3(BJ)": 104.9, "r²SCAN-D4": 77.5, "LC-ωPBE-D3(BJ)": 158.3, "CCSD(T)": 120.5, "ωB97M-V in C-PCM": 134.1}, "energy_without_thermal_terms_by_ωB97M-V_kJ_per_mol": 79.3, "centre": "Ge2", "centre's_charge": 0.24, "centre's_neighbours": [{"atoms": "Ge2–H3", "group": "H, which leaves", "length_ang": 1.658, "bond_order": 0.63, "charge": 0.07}, {"atoms": "Ge2–Si1", "group": "SiH₃", "length_ang": 2.388, "bond_order": 1.0, "charge": 0.43, "angle_from_the_leaving_atom": 112}, {"atoms": "Ge2–O4", "group": "O(Cl)", "length_ang": 2.921, "bond_order": 0.14, "charge": -0.69, "hydrogen_bonds_accepted": 2, "angle_from_the_leaving_atom": 6}, {"atoms": "Ge2–H12", "group": "H", "length_ang": 1.545, "bond_order": 0.96, "charge": -0.08, "angle_from_the_leaving_atom": 106}, {"atoms": "Ge2–H13", "group": "H", "length_ang": 1.545, "bond_order": 0.96, "charge": -0.08, "angle_from_the_leaving_atom": 106}], "other_changing_bonds": [{"atoms": "H3–O4", "length_ang": 1.286, "bond_order": 0.33}, {"atoms": "O4–Cl5", "length_ang": 2.017, "bond_order": 0.64}]}, {"point": "the products' complex", "molecules": "GeSiH₆O + Cl⁻ + 3 H₂O", "free_energy_at_25_C_kJ_per_mol": {"ωB97M-V": -310.6, "PBE0-D3(BJ)": -307.0, "r²SCAN-D4": -307.2, "LC-ωPBE-D3(BJ)": -308.4, "CCSD(T)": -311.7, "ωB97M-V in C-PCM": -314.4}, "energy_without_thermal_terms_by_ωB97M-V_kJ_per_mol": -383.4, "centre": "Ge2", "centre's_charge": 0.66, "centre's_neighbours": [{"atoms": "Ge2–H3", "group": "H(O), which leaves", "length_ang": 2.414, "bond_order": 0, "charge": 0.38}, {"atoms": "Ge2–Si1", "group": "SiH₃", "length_ang": 2.388, "bond_order": 0.99, "charge": 0.43}, {"atoms": "Ge2–O4", "group": "OH", "length_ang": 1.831, "bond_order": 0.73, "charge": -0.83, "hydrogen_bonds_accepted": 2}, {"atoms": "Ge2–H12", "group": "H", "length_ang": 1.543, "bond_order": 0.94, "charge": -0.1}, {"atoms": "Ge2–H13", "group": "H", "length_ang": 1.544, "bond_order": 0.93, "charge": -0.1}]}], "barrier": {"at_25_C_kJ_per_mol": {"ωB97M-V": 133.1, "PBE0-D3(BJ)": 104.9, "r²SCAN-D4": 77.5, "LC-ωPBE-D3(BJ)": 158.3, "CCSD(T)": 120.5, "ωB97M-V in C-PCM": 134.1}, "range_over_the_methods_kJ_per_mol": 80.8, "that_range_as_percent_of_ωB97M-V's_barrier": 61, "by_ωB97M-V_it_runs": "from the separate reactants to saddle 1", "its_parts_by_ωB97M-V_kJ_per_mol": {"energy_in_a_vacuum": 66.4, "the_continuum": 12.9, "zero_point_energy": 1.2, "thermal_enthalpy": -1.3, "minus_T_times_entropy": 53.9}, "the_same_rise_by_the_structures'_B3LYP-D4_kJ_per_mol": 93.6}, "rates": [{"celsius": 25, "barrier_by_ωB97M-V_kJ_per_mol": 133.1, "log10_of_the_rate_per_second_with_1_mol_per_L_of_etchant": {"ωB97M-V": -10.5, "PBE0-D3(BJ)": -5.6, "r²SCAN-D4": -0.8, "LC-ωPBE-D3(BJ)": -14.9, "CCSD(T)": -8.3, "ωB97M-V in C-PCM": -10.7}, "log10_of_the_dilute_rate_constant_from_the_separate_reactants_by_ωB97M-V_L_per_mol_s": -10.5}, {"celsius": 80, "barrier_by_ωB97M-V_kJ_per_mol": 142.7, "log10_of_the_rate_per_second_with_1_mol_per_L_of_etchant": {"ωB97M-V": -8.2, "PBE0-D3(BJ)": -4.1, "r²SCAN-D4": 0.0, "LC-ωPBE-D3(BJ)": -12.0, "CCSD(T)": -6.4, "ωB97M-V in C-PCM": -8.4}}], "net_reaction": {"about": "That bond's reaction with the neutral reagent, between separate molecules in the continuum with no explicit water, each at 1 mol/L but for water, which is pure. The path's own products may differ from these, as by taking up water. Against eight measured equilibria, ωB97M-V's net reactions are 28 kJ/mol (109%) too favourable for the four in which HF replaces a borate's OH, and 6 (47%) off on average for the rest.", "smiles": "OCl + [SiH3][GeH3] >> Cl + [OH][GeH2][SiH3]", "free_energy_at_25_C_kJ_per_mol": {"ωB97M-V": -266.6, "PBE0-D3(BJ)": -262.6, "r²SCAN-D4": -264.7, "LC-ωPBE-D3(BJ)": -271.1, "CCSD(T)": -270.0, "ωB97M-V in C-PCM": -262.6}, "energy_without_thermal_terms_by_ωB97M-V_kJ_per_mol": -272.6}, "starts_in_the_search": 12265, "doubts": ["Some of these results are doubtful; see the notes after them."], "series": ["Ge–H, with H or SiH₃ on the centre, in which what changes is the number of SiH₃ groups on the centre", "Ge(SiH₃)–H, with H or OH on the centre, in which what changes is the number of OH groups on the centre", "Ge(SiH₃)–H, with H or F on the centre, in which what changes is the number of F groups on the centre", "GeH₂(SiH₃)–H with each etchant"], "structures_ang": {"the separate cluster": ["Si -0.064 -1.006 -0.659", "Ge 0.063 0.990 0.649", "H -1.444 -1.201 -1.174", "H 0.865 -0.924 -1.816", "H 0.305 -2.189 0.162", "H -0.323 2.220 -0.197", "H 1.495 1.201 1.182", "H -0.896 0.911 1.854"], "the reactants' complex": ["Si -0.548 -1.600 -1.091", "Ge 0.995 -2.427 0.533", "H 1.461 -1.312 1.492", "O -0.451 2.042 0.305", "Cl -0.424 3.644 0.885", "O -1.033 0.470 2.378", "O 2.086 1.342 -0.116", "O -1.761 2.083 -2.012", "H -1.753 -1.038 -0.433", "H -0.974 -2.714 -1.980", "H 0.082 -0.548 -1.928", "H 0.345 -3.541 1.380", "H 2.244 -3.015 -0.156", "H -0.812 1.057 1.599", "H -0.293 -0.153 2.427", "H 1.133 1.601 0.048", "H 2.212 0.540 0.413", "H -1.250 1.509 -2.601", "H -1.262 2.059 -1.144"], "saddle 1": ["Si 0.565 -1.784 -1.516", "Ge -0.381 0.307 -2.174", "H -0.652 1.297 -0.872", "O -0.708 1.821 0.302", "Cl -0.945 2.920 1.976", "O 0.738 -1.092 2.343", "O 1.805 1.109 0.944", "O -1.805 -0.388 1.356", "H -0.346 -2.495 -0.586", "H 1.875 -1.564 -0.856", "H 0.774 -2.631 -2.721", "H -1.753 0.139 -2.865", "H 0.556 1.099 -3.113", "H -0.193 -0.942 2.065", "H 1.219 -0.364 1.889", "H 2.216 0.809 0.120", "H 0.884 1.404 0.677", "H -2.410 -0.108 2.058", "H -1.440 0.462 0.971"], "the products' complex": ["Si 1.378 0.056 -3.006", "Ge 0.864 -1.471 -1.243", "H -0.149 -0.852 0.860", "O 0.064 -0.397 0.006", "Cl -1.613 1.669 3.136", "O -2.283 1.101 0.033", "O 0.994 1.912 1.250", "O -0.628 -1.245 2.512", "H 2.044 -0.663 -4.122", "H 2.283 1.116 -2.494", "H 0.125 0.679 -3.503", "H 2.097 -2.113 -0.573", "H -0.152 -2.569 -1.624", "H -1.475 0.561 -0.124", "H -2.197 1.346 0.978", "H 0.778 1.113 0.718", "H 0.250 1.953 1.887", "H -0.982 -0.362 2.780", "H -1.397 -1.836 2.529"]}, "notes_on_the_results": {"doubts": ["The structures' own method gives a barrier 40 kJ/mol lower, so ωB97M-V's own saddle may lie elsewhere."]}, "run_times": ["search by a learned potential (OrbMol-v2) plus a model of solvation, 3 runs (11 to 19 atoms): 90 to 842 s each on 16 vCPUs (AMD EPYC, Intel Xeon).", "convergence of saddles, with the descents to their ends, by B3LYP-D4 in C-PCM water, in PySCF, 2 runs (19 atoms): 484 to 618 s each on 8 vCPUs (AMD EPYC).", "relaxation of the lowest candidates by B3LYP-D4 in C-PCM water, in PySCF, 2 runs (19 atoms): 259 to 286 s each on 8 vCPUs (Intel Xeon).", "search by a learned potential (OrbMol-v2) plus a model of solvation (19 atoms): 404 s on 32 vCPUs (AMD EPYC).", "vibrations by B3LYP-D4 in C-PCM water, in PySCF, 3 runs (19 atoms): 336 to 429 s each on 16 vCPUs (AMD EPYC).", "def2-TZVPD single points in PySCF, in four functionals in SMD water, and in ωB97M-V also in C-PCM and a vacuum, 9 runs (2 to 19 atoms): 9 to 471 s each on 4 vCPUs (AMD EPYC, Intel Xeon).", "search by a learned potential (OrbMol-v2) plus a model of solvation, 4 runs (2 to 9 atoms): 9 to 51 s each on 4 vCPUs (AMD EPYC).", "relaxation of the lowest candidates by B3LYP-D4 in C-PCM water, in PySCF, 5 runs (2 to 11 atoms): 14 to 142 s each on 4 vCPUs (AMD EPYC, Intel Xeon).", "vibrations by B3LYP-D4 in C-PCM water, in PySCF, 5 runs (2 to 11 atoms): 7 to 135 s each on 4 vCPUs (AMD EPYC)."]}